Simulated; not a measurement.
{"formula": "CsAu", "space_group": "Pm-3m", "property": "the band gap in LAK, TASK, mTASK or HLE17, semilocal stand-ins for a hybrid", "method": {"name": "a meta-GGA made for gaps, starting from the crystal as relaxed in r²SCAN", "program": "VASP 6.6.1", "settings": {"functional": "LAK"}, "run_in": "LAK", "in_general": "Each meta-GGA is self-consistent on the ground state's structure and magnetic order, without spin–orbit coupling. In our tests against measured gaps, mean errors for s–p semiconductors and wide-gap insulators were: TASK +0.1 and −0.5 eV, mTASK +0.4 and +0.5, LAK −0.2 and −2.4, HLE17 −0.3 and −1.7, and r²SCAN −0.6 and −2.5. All were low for oxides with empty d shells, and TASK averaged −0.7 in oxides and fluorides. VASP gives the levels, and our own scripts find the band edges. Any check in GPAW calls Libxc through a wrapper of our own for LAK and HLE17, and makes some of its PAW files afresh."}, "structure": {"cell": {"a": 4.274}, "sites": [["Cs", "1a", 0, 0, 0], ["Au", "1b", 0.5, 0.5, 0.5]], "relaxed_in": "r²SCAN", "starting_structure": "a measured one from the Crystallography Open Database"}, "values": {"band_gap_in_LAK_in_eV": 1.48, "excess_of_the_least_direct_gap_over_the_band_gap_in_LAK_in_eV": 0.56}, "notes_on_the_results": {"notes": ["Band gap in LAK, by VASP, on the structure that r²SCAN gave: 1.48 eV, indirect, from R to X. The least direct gap is 2.04 eV, at R.", "Band gap in r²SCAN itself, by our DFT code in the ground state: 1.32 eV, indirect, from R to X."]}, "run_times": {"this_calculation": ["VASP, LAK ground state and band-edge search (2 atoms, 108 k-points): 36 s on 16 vCPUs (AMD EPYC)."]}}